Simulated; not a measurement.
{"formula": "CuInSe2", "space_group": "I-42d", "property": "the elastic constants, and the bulk, shear and Young's moduli", "method": {"name": "small strains, starting from the crystal as relaxed in vdW-DF2", "program": "VASP 6.6.1", "run_in": "vdW-DF2", "as_run": ["VASP strained the relaxed crystal, in vdW-DF2."], "in_general": "The cell is strained slightly along each independent direction, its atoms are relaxed, and the elastic constants are read from the stresses, in the ground state's own method and magnetic order. The moduli are Hill's means for a dense polycrystal at 0 K. They say how a perfect crystal gives at first, and nothing of when it yields or breaks. Our DFT code, VASP or ABINIT gives the forces and stresses, and our own scripts fit the constants to them. Outside our DFT code they also relax the atoms, and they correct VASP's stress for its cutoff."}, "notes": ["VASP strained the relaxed crystal, in vdW-DF2."], "values": {"bulk_modulus_in_GPa": 42, "shear_modulus_in_GPa": 18, "Young's_modulus_in_GPa": 47}, "structure": {"cell": {"a": 6.056, "c": 12.202}, "sites": [["Cu", "4a", 0, 0, 0], ["In", "4b", 0, 0, 0.5], ["Se", "8d", 0.2212, 0.25, 0.125]], "relaxed_in": "vdW-DF2", "starting_structure": "a measured one from the Crystallography Open Database"}, "notes_on_the_results": {"notes": ["Elastic constants in GPa (atoms relaxed under strains of about 2%, x along a and y in the plane of a and b): C₁₁ = 56.0, C₁₂ = 35.3, C₁₃ = 35.1, C₃₃ = 56.7, C₄₄ = 25.1, C₆₆ = 25.3.", "A polycrystal, by Hill's mean: bulk modulus 42.2 GPa, shear modulus 17.7 GPa, Young's modulus 46.7 GPa, Poisson's ratio 0.32."]}, "run_times": {"this_calculation": ["The learned potential PET-OMat, finite-difference Hessian to precondition DFT's relaxation, 4 runs (8 atoms): 16 to 17 s each on 4 vCPUs (AMD EPYC), summing to 65 s.", "VASP, vdW-DF2 relaxation in a fixed cell for the elastic constants, 4 runs (8 atoms, 11×11×11 k-mesh): from 15 min to 30 min (both of those: 3 steps) on 16 vCPUs (AMD EPYC), summing to 90 min.", "Together these used 24 vCPU-hours."]}}